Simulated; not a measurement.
{"formula": "NaHg2F8", "space_group": "C2/m", "property": "relaxed structure and formation energy", "method": {"name": "r²SCAN+rVV10", "program": "our DFT code", "known_error": "On layered crystals in our tests, it missed measured formation enthalpies by 0.08 eV per atom and volumes by 1.9% on average; but in 131 F-rich crystals, r²SCAN+rVV10, mostly without a U, made every volume smaller than the measured one, by 6% on average. Its competing phases and elements may have used any of our builds. Put on one zero, their energies agreed within 0.13 meV per atom in nine of ten, but about one magnetic run in fifty ended in another state."}, "notes": ["The values with spin–orbit coupling rest on a further run, with no atom moved and the spins started along c. All the others leave it out. In our tests on six compounds, our DFT code and VASP differed by 0.01 eV per atom on average in the coupling's effect on the formation energy.", "The hull is built from a list of measured and predicted phases of these elements, in the same method. Most of those were relaxed by a learned potential and then loosely by DFT, which in a few left the potential's cell as it was.", "The states at the Fermi level are averaged over about 0.1 eV.", "A label such as F1 counts that element's sites, in the structure's order.", "The formation energy is relative to bcc Na, solid Hg and F₂ molecules.", "Our list of phases has no other structure of this formula, so none was compared.", "Without a U, r²SCAN+rVV10 can turn an insulating oxide or halide with moments into a metal.", "r²SCAN+rVV10 can give a metal moments that are too large, or that the real one lacks, and can choose the wrong order."], "caution": "Some of these results are doubtful; see the notes after them.", "structure": {"cell": {"a": 9.53, "b": 6.537, "c": 5.198, "beta": 103.86}, "sites": [["Na", "2a", 0, 0, 0], ["Hg", "4i", 0.3289, 0, 0.7278], ["F", "4i", 0.1196, 0, 0.692], ["F", "4i", 0.458, 0, 0.2322], ["F", "8j", 0.174, 0.1968, 0.2497]], "relaxed_in": "r²SCAN+rVV10", "before_relaxation": {"source": "a calculated one from the Alexandria database", "space_group": "C2/m", "cell": {"a": 10.194, "b": 7.046, "c": 5.102, "beta": 94.56}, "sites": [["Na", "2a", 0, 0, 0], ["Hg", "4i", 0.3579, 0, 0.7415], ["F", "4i", 0.1603, 0, 0.7222], ["F", "4i", 0.4399, 0, 0.2442], ["F", "8j", 0.1409, 0.2139, 0.2469]]}}, "values": {"formation_energy_eV_per_atom": -1.517, "energy_above_hull_meV_per_atom": 44, "cohesive_energy_eV_per_atom": 2.4, "band_gap_eV": 0.0, "states_at_fermi_level_per_eV_per_atom": 0.3, "unenhanced_sommerfeld_coefficient_mJ_per_K2_per_mol_of_atoms": 0.71, "density_g_per_cm3": 6.09, "volume_Å3_per_atom": 14.29, "magnetic_order": "antiferromagnetic", "kind_of_order_is_decided_in_this_method": false, "net_moment_μB_per_formula_unit": 0.0, "formation_energy_with_spin_orbit_eV_per_atom": -1.535, "band_gap_with_spin_orbit_eV": 0.0, "states_at_fermi_level_with_spin_orbit_per_eV_per_atom": 0.31, "dimensions_of_bonding": 2, "is_polar": false, "nearest_neighbours_Å": {"Hg–F": 1.96, "Na–F": 2.18}, "neighbours": {"Na": "6 F (2 at 2.18 and 4 at 2.25 Å) [NaF₆ octahedron, angles 70 to 110°]", "Hg": "5 F (1 at 1.96, 3 at 1.99 and 1 at 2.62 Å) [HgF₄ square; 2 more F at 2.87 Å]", "F1": "1 Hg at 1.96 Å and 1 Na at 2.18 Å", "F2": "2 Hg at 1.99 and 2.62 Å (109° apart)", "F3": "1 Hg at 1.99 Å and 1 Na at 2.25 Å"}, "shortest_distances_of_other_pairs_Å": {"Na–Hg": 3.74, "Hg–Hg": 3.77}, "lowest_mixture_of_other_formulas": [{"formula": "NaHgF4", "space_group": "I4/mcm", "share_of_atoms": 0.545, "formation_energy_eV_per_atom": -1.94, "structure_is_by_analogy": true}, {"formula": "HgF4", "space_group": "P2_1/c", "share_of_atoms": 0.455, "formation_energy_eV_per_atom": -1.107, "structure_is_from": "our own calculations"}], "energy_above_that_mixture_meV_per_atom": 44}, "notes_on_the_results": {"notes": ["DFT reaches this structure both by itself and after a learned potential has taken the relaxation's first steps. No distortion of lower symmetry was looked for, except any that an order of spins or orbitals brings, so the crystal may be unstable against one.", "Through its 6 F, Na shares corners with 6 Hg. Through its 5 F, Hg shares an edge with 1 Hg, and corners with 3 Na.", "The strongest bonds, judged by their lengths, form layers, and the shortest contact between those is F–F at 2.65 Å.", "The magnetic order is undecided, since the lowest states are too close to rank with confidence.", "Its Fermi level lies about 0.3 eV above a gap of about 1.4 eV, with 2 electrons between them for every 22 atoms."]}, "run_times": {"relaxation_and_ground_state": ["The learned potential PET-MAD, first guess at the structure, which DFT may not use (11 atoms): 15 s on 4 vCPUs (AMD EPYC).", "Our DFT code, r²SCAN+rVV10 single point, 3 runs (11 atoms): from 12 s (180 k-points, light settings) to 15 s (60 k-points, spin-polarised) on 4 vCPUs (Intel Xeon), summing to 41 s.", "Our DFT code, r²SCAN+rVV10 single point, 21 runs (spin-polarised, light settings): from 5 s (11 atoms, 216 k-points) to 31 s (22 atoms, 90 k-points) on 16 vCPUs, summing to 3.5 min.", "Our DFT code, r²SCAN+rVV10 relaxation, 5 runs (spin-polarised): from 6 s (11 atoms, 105 k-points, 2 steps) to 35 s (22 atoms, 288 k-points, 4 steps) on 16 vCPUs (AMD EPYC), summing to 97 s.", "Our DFT code, r²SCAN+rVV10 single point with band energies (22 atoms, 288 k-points, bands at 234 k-points, spin-polarised): 47 s on 16 vCPUs (AMD EPYC).", "Our DFT code, r²SCAN+rVV10 single point with density of states (22 atoms, 75 k-points, 600-point k-mesh for the density of states, spin-polarised): 20 s on 16 vCPUs (AMD EPYC).", "Our DFT code, r²SCAN+rVV10+SOC single point with density of states (22 atoms, 75 k-points, 600-point k-mesh for the density of states): 67 s on 16 vCPUs (AMD EPYC).", "Together these used 2.0 vCPU-hours."]}}